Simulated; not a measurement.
{"step": "SiClI2* → SiClI* + I*", "face": "NbSi₂(10-12)", "about": "Part of a network of reactions for the thermal atomic layer deposition of NbSi2 on itself. The slab was cut from the crystal at rev-vdW-DF2's lattice (a = 4.810, c = 6.607 Å), and is 7.6 Å thick, with its lowest 52% of atoms held and Si outermost. In rev-vdW-DF2 it had the lowest surface energy, by only 1 to 3%, of 24 endings of 6 low-index faces that aren't polar, each in its smallest cell, at chemical potentials midway between those of the film's equilibria with its two neighbouring solids. In rev-vdW-DF2's tests of this slab with Cl, CO and an adatom, a finer k-mesh than the energies' moved an energy of adsorption by up to 0.006 eV (0.5%), a wider cell (where the site was the same) by 0.01 eV (1.0%), and more held layers by 0.03 eV (2.5%), where the percentages are of those energies' mean size.", "method": "Plane-wave PAW DFT in our DFT code. rev-vdW-DF2 made the structures and vibrations, from starts that learned potentials proposed, and r²SCAN+rVV10, optB88-vdW and RPBE are single points on those structures. optB88-vdW is close kin to rev-vdW-DF2, so their agreement shows little, and RPBE has no dispersion, so it binds large fragments too weakly. A star marks what is adsorbed. Each fragment is alone in its cell on a clean face, where a film that grows is crowded and rough. Energies are electronic, with no zero-point energy unless they say so. The slab is Nb27Si60, with its lowest 45 atoms held, in a cell of 1.53 nm² by 25 Å, with a dipole correction. Its k-mesh is 2×2 shifted for structures and 3×3 shifted for energies, which are extrapolated from a Gaussian smearing of 0.2 eV. Each energy had a search for lower electronic states. rev-vdW-DF2's also tested for a magnet, and the other methods have spin only where it found one. Wavenumbers are with the slab held still, so by the reduced mass the stretch of a bond to one of its atoms is too low, by up to about half where that atom is much the lighter. Reactants and products are each at their lowest found, and apart, from runs that aren't among those timed here. Atoms count as bonded within 1.22 times the sum of their covalent radii plus 0.1 Å, and hollows of different stacking aren't told apart.", "search": "The learned potential PET-MAD began 18 scans and 40 guesses with the bonds half made, and refined the lowest, which it also tried at 24 other places. Another learned potential climbed from 32 copies of the lowest tops. DFT tried 3 of the lowest paths, and a lower one may exist. Moves between sites and conformers are taken to be faster than the step. One calculator jumped between all these structures, which is the likely cause of any warning on its trajectory's energy.", "known_errors": ["Against 15 barriers of small molecules on Ru, Rh, Ir and NiAl, derived from measurements (three are those of functionals that match molecular beams, one of them RPBE), the mean absolute error was 0.41 eV (46% of the mean size) in rev-vdW-DF2, 0.50 (55%) in r²SCAN+rVV10, 0.35 (39%) in optB88-vdW and 0.16 (18%) in RPBE. On average rev-vdW-DF2 put the 7 from the gas 0.56 eV (77%) too low, the 5 splittings on the surface 0.29 eV (31%) too low and the 3 recombinations 0.28 eV (22%) too high. In rev-vdW-DF2, 29 differences between them of over 0.2 eV (0.87 on average) were 58% off, and 86% had the right sign. So rev-vdW-DF2 missed our pass mark (0.2 eV and 25%, with differences under 50% off and 85% right in sign). RPBE met it. Trends between faces are barely tested. No measured case had a halogen, a precursor or a large ligand, or was on Mo or a silicide.", "A random 162 steps were searched again on PET-MAD alone, about three times as hard and from another seed. In rev-vdW-DF2 its top was over 0.1 eV lower (about 14% of a typical barrier) in 24, and that much higher in 11. Only 10 of the lower ones were converged saddles that lead to the products, and those were at most 0.5 eV lower.", "As a test of the program alone, VASP made r²SCAN+rVV10 single points on the same structures for 1099 steps of smaller fragments without spin. Its barriers differed from our DFT code's by a mean 0.004 eV (0.6% of their mean size), and by at most 0.03."], "outcome": "The top is a saddle that was converged on DFT's forces, with a negative curvature along its mode. DFT relaxations from its two sides gave the structures before and after it. Those could stop at 0.05 eV/Å, so either may be a shelf and no true minimum.", "top_above_the_reactants_eV": {"rev-vdW-DF2": 0.08, "r²SCAN+rVV10": 0.07, "optB88-vdW": 0.08, "RPBE": 0.1, "range": "0.03 eV, of values near zero (0.01 eV without RPBE)"}, "reaction_energy_eV": {"rev-vdW-DF2": -0.51, "r²SCAN+rVV10": -0.64, "optB88-vdW": -0.43, "RPBE": -0.45, "range": "0.21 eV, 41% of their mean size (0.21 eV without RPBE)", "signs": "agree"}, "rates": {"about": "By transition-state theory, at kT/h over the highest in free energy of the top and the two sides, with no tunnelling, diffusion or count of equivalent paths. Where two fragments meet, a constant is per site, and is to be multiplied by both coverages. The adsorbate's atoms vibrate harmonically on a rigid slab, with imaginary modes and those under 50 cm⁻¹ raised to that, which understates the entropy of what is loosely bound.", "°C": [200, 300, 400], "forward": {"rev-vdW-DF2_zero_point_change_to_the_top_eV": -0.01, "rev-vdW-DF2_prefactor_over_the_top_at_300_°C_per_s": "3.2e+12", "log10_rate_constant_per_s": {"rev-vdW-DF2": [11.7, 11.9, 12.0], "r²SCAN+rVV10": [11.8, 12.0, 12.0], "optB88-vdW": [11.7, 11.9, 12.0], "RPBE": [11.5, 11.7, 11.8], "range": [0.3, 0.3, 0.2], "range_without_RPBE": [0.1, 0.1, 0.0]}}, "backward": {"rev-vdW-DF2_zero_point_change_to_the_top_eV": 0.0, "rev-vdW-DF2_prefactor_over_the_top_at_300_°C_per_s": "2.5e+12", "log10_rate_constant_per_s": {"rev-vdW-DF2": [6.2, 7.3, 8.0], "r²SCAN+rVV10": [4.9, 6.2, 7.1], "optB88-vdW": [7.0, 8.0, 8.6], "RPBE": [6.5, 7.6, 8.3], "range": [2.1, 1.8, 1.5], "range_without_RPBE": [2.1, 1.8, 1.5]}}}, "in_rev-vdW-DF2": {"apart": {"SiClI2*": "Si to 1 Nb; I to 1 Nb and 1 Si", "SiClI*": "Si to 1 Nb and 1 Si; I to 1 Nb", "I*": "I to 1 Nb and 1 Si"}, "along_the_path": {"before": {"eV_against_the_top_on_the_structures_mesh": -0.07, "parting_Si2–I3_Å": 2.71, "bonded": "Si to 1 Nb; I to 1 Nb and 1 Si"}, "top": {"eV_against_the_top_on_the_structures_mesh": 0.0, "parting_Si2–I3_Å": 3.27, "bonded": "Si to 1 Nb; I to 1 Nb and 1 Si"}, "after": {"eV_against_the_top_on_the_structures_mesh": -0.1, "parting_Si2–I3_Å": 4.22, "bonded": "Si to 1 Nb and 1 Si; I to 1 Nb and 1 Si"}}, "at_the_top": {"bonds_to_the_slab_Å": {"Si2–Nb(s)": [2.51], "I3–Si(s)": [2.8], "I3–Nb(s)": [3.05]}, "own_bonds_Å": {"Cl1–Si2": 2.09, "Si2–I4": 2.51}, "bader_charge_e": -0.52, "bader_charges_e": {"Cl1": -0.73, "Si2": 1.01, "I3": -0.37, "I4": -0.43}, "work_function_eV": {"clean": 4.98, "with_it": 5.04}, "d_band_centre_of_the_bonded_atoms_when_clean_eV": 0.62, "largest_move_of_a_slab_atom_Å": 0.18, "wavenumbers_cm-1": "47i 23 26 35 50 70 86 114 130 169 354 491", "structure_Å": "Cl1 0.00 0.00 3.10; Si2 -1.33 -0.88 1.75; I3 -3.54 1.53 1.79; I4 -2.38 -2.67 3.15; Nb(s) -1.33 -0.79 -0.76; Nb(s) -2.75 2.13 -1.10; Si(s) -5.19 1.02 -0.41"}}, "run_times": ["a search for a fragment's poses with the learned potential PET-MAD (91 atoms): 471 s on 16 vCPUs (AMD EPYC).", "a search for a step's saddles with the learned potential PET-MAD (91 atoms): 685 s on 16 vCPUs (AMD EPYC).", "rev-vdW-DF2 search for a saddle and its ends in our DFT code, with the learned potential PET-MAD choosing the steps, 2 runs (91 atoms): 357 to 384 s each on 16 vCPUs (AMD EPYC).", "rev-vdW-DF2 relaxation of a slab in our DFT code (87 atoms): 33 s on 16 vCPUs (AMD EPYC).", "rev-vdW-DF2 single point on a slab in our DFT code, with a search for lower electronic states, 3 runs (87 to 91 atoms): 16 to 482 s each on 16 vCPUs (AMD EPYC, Intel Xeon).", "r²SCAN+rVV10 single point on a slab in our DFT code, with a search for lower electronic states, 2 runs (87 to 91 atoms): 89 to 128 s each on 16 vCPUs (AMD EPYC).", "optB88-vdW single point on a slab in our DFT code, with a search for lower electronic states, 2 runs (87 to 91 atoms): 32 to 48 s each on 16 vCPUs (AMD EPYC).", "RPBE single point on a slab in our DFT code, with a search for lower electronic states, 2 runs (87 to 91 atoms): 24 to 35 s each on 16 vCPUs (AMD EPYC).", "searches for saddles and their ends with a learned potential, and not DFT (91 atoms): 19 s on one shared H100.", "rev-vdW-DF2 force constants of an adsorbate by finite differences in our DFT code (91 atoms): 634 s on 16 vCPUs (Intel Xeon)."]}